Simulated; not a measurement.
{"formula": "CaYAgSe3", "space_group": "C2/m", "property": "Bader charges", "method": {"name": "r²SCAN, with Bader's analysis of the density", "program": "our DFT code", "known_error": "In our tests on over 100 crystals, our DFT code's and VASP's mean charges of an element differed by 0.01 e in the median, and by about 0.3 e at most, in perchlorates, where our DFT code's match a calculation with all the electrons."}, "notes": ["Sites are numbered by element in the order of the structure's list, and are given only where an element's atoms differ by 0.05 e or more.", "A Bader charge is not an oxidation state: in a salt it's usually smaller, and in an alloy it also counts how the atoms share the space.", "Our own script averages the atoms' charges, and gives any maximum of the density on a bond between two like atoms of a non-metal or metalloid to those atoms.", "The remaining notes are on the crystal's structure and ground state.", "r²SCAN puts Cu's and Ag's filled d levels too high, so such a compound's gap is typically 0.6 to 1.1 eV too narrow, and can close."], "structure": {"cell": {"a": 18.019, "b": 4.034, "c": 8.464, "beta": 103.4}, "sites": [["Ag", "4i", 0.0316, 0, 0.7147], ["Ca", "4i", 0.3712, 0, 0.9288], ["Y", "4i", 0.3349, 0, 0.4094], ["Se", "2a", 0, 0, 0], ["Se", "2d", 0, 0.5, 0.5], ["Se", "4i", 0.1712, 0, 0.3519], ["Se", "4i", 0.1839, 0, 0.8377]], "relaxed_in": "r²SCAN", "starting_structure": "a calculated one from the Open Quantum Materials Database"}, "values": {"mean_charges_e": {"Ag": 0.25, "Ca": 1.54, "Y": 1.96, "Se": -1.25}, "charges_of_unlike_sites_e": {"Se1": -1.19, "Se2": -0.99, "Se3": -1.38, "Se4": -1.28}, "mean_basin_volumes_Å3": {"Ag": 21.3, "Ca": 14.7, "Y": 15.1, "Se": 32.8}}, "ground_state": {"method": "r²SCAN", "program": "our DFT code", "energy_above_hull_meV_per_atom": 46, "magnetic_order": "none"}, "run_times": {"this_property": ["Our DFT code, r²SCAN single point with Bader charges (12 atoms, 144 k-points): 33 s on 4 vCPUs (AMD EPYC)."]}}